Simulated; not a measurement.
{"formula": "MoN", "space_group": "P-6m2", "property": "dilute substitutional solute", "of": {"solute": "Ru"}, "method": {"name": "r²SCAN supercell, relaxed in a fixed cell and corrected for its strain", "program": "dft", "known_error": "In pure non-magnetic metals, plain r²SCAN missed 22 measured heats of solution by 0.13 eV on average and up to 0.5, 32 changes of volume by 0.6 Å³ and up to 3.8, with transition metals' the worst, and 18 bindings with a vacancy by 0.07 eV and up to 0.2, and all three heats at saturation were 0.3 to 0.7 eV too high; no compound was checked."}, "notes": ["One atom of Ru took the place of one of Mo or N in a supercell of 64 atoms that repeats every 9.5 Å, and the atoms were relaxed in the fixed cell. Each of two unlike sites was calculated."], "caution": "The crystal's structure or ground state is in some doubt; see the notes after the results.", "values": {"replaces": "Mo", "heat_of_solution_from_its_element_eV": 1.57, "chemical_potential_of_the_replaced_atom_for_that_heat_from_its_element_eV": 0.0, "heat_of_solution_at_saturation_eV": 1.64, "change_of_volume_Å3_per_solute_atom": 1.1}, "structure": {"cell": {"a": 2.862, "c": 2.84}, "sites": [["Mo", "1a", 0, 0, 0], ["N", "1d", "1/3", "2/3", 0.5]], "relaxed_in": "r²SCAN", "starting_structure": "a calculated one from the Open Quantum Materials Database"}, "ground_state": {"method": "r²SCAN", "program": "dft", "energy_above_hull_meV_per_atom": 140, "magnetic_order": "none"}, "notes_on_the_results": {"notes": ["Its heat of solution on Mo is 1.57 eV, counted from hcp Ru (space group P6_3/mmc). By these energies the host lies above a mixture of other phases, and so can't grow in equilibrium. The conditions that those would set stand in for its growth, with a chemical potential, counted from the element at 0 K, of 0.00 eV for Mo. The heat would be 3.57 eV on N. At saturation the heat on Mo is 1.64 eV, with chemical potentials, counted from the elements at 0 K, of −0.07 eV for Ru and 0.00 eV for Mo, in equilibrium with elemental Mo and solid MoRu₃ from the Materials Project. The higher the heat at saturation, the less dissolves. The host lies 140 meV per atom above its competing phases of other formulas, and is taken as level with them for the chemical potentials, which is a convention: setting them by the host and some of those phases could move a heat by many times that much.", "With the Ru on Mo, relaxing moves the nearest atoms: 6 N by 0.10 Å outwards on average. The Ru ends 0.35 Å off the site, and as nearest neighbours has 6 N at 2.16 to 2.58 Å and 2 Mo at 2.58 Å. By the cell's stress and the host's bulk modulus, each atom of Ru would swell the crystal by 1.1 Å³, or 11% of a mean atom's volume. The Ru has next to no moment.", "On N the Ru would change the volume by +13.9 Å³, and has 6 Mo at 2.38 Å.", "No site between the atoms was calculated. Each cell was relaxed again after the Ru had been pushed 0.3 Å off its place, so that no symmetry could hold it. That gained no more than 0.02 eV. A lower form may still have been missed. Zero-point motion and the entropy of vibrations are left out.", "The remaining notes are on the crystal's structure and ground state.", "Another structure of this formula, a measured one (COD 1532798) in space group P6_3mc, lies 107 meV per atom below the crystal."]}, "run_times": {"this_property": ["Choice of a supercell: 4 s on 16 vCPUs (AMD EPYC).", "r²SCAN single point (2 atoms, 6,912 k-points): 7 s on 4 vCPUs (Intel Xeon 6975P-C).", "r²SCAN single point, 2 runs (2 atoms, 6,912 k-points): 12 to 14 s each on 4 vCPUs (AMD EPYC).", "r²SCAN single point, 4 runs (64 atoms): from 27 s (3×3×3 k-mesh, spin-polarised) to 1.9 min (6×6×6 k-mesh) on 16 vCPUs (AMD EPYC), summing to 4.4 min.", "r²SCAN relaxation in a fixed cell, 6 runs (64 atoms, 3×3×3 k-mesh): from 38 s (5 steps) to 90 s (9 steps) on 16 vCPUs (AMD EPYC), summing to 5.4 min.", "Together these used 2.7 vCPU-hours.", "Its runs, timed or not, include those on the perfect crystal, but not any shared ones behind its elements' energies and its competing phases."]}}